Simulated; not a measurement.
{"formula": "Y2MoSiO8", "space_group": "I-4", "property": "dielectric response", "method": {"name": "r²SCAN perturbation theory, at 0 K", "program": "dft", "known_error": "In our tests against measurements, in r²SCAN, electronic permittivities under 5, in transition metals' compounds, were typically 10% off (4 crystals), and static ones under 20 were 4% off (85, mostly measured at room temperature)."}, "notes": ["The indices and the reflectance, at normal incidence, hold well below the gap and above the vibrations, and the polarisability is by Clausius and Mossotti's relation. A single permittivity is a mean over directions, and the single index and the reflectance follow from the mean electronic permittivity. The principal indices are listed lowest first, and the birefringence is their spread.", "Tensors have x along a and y in the plane of a and b, and a Born tensor is that of the atom at its site's listed position, with a row for each direction of the field. An element's sites are numbered in the structure's order.", "The listed frequencies are harmonic, at Γ and transverse, with each degenerate set given once. Stability away from Γ wasn't calculated.", "The remaining notes are on the crystal's structure and ground state.", "The gap in r²SCAN is typically 20 to 30% too narrow, by our tests."], "caution": "Some of these results are doubtful; see the notes after them.", "values": {"static_permittivity": 15.5, "electronic_permittivity": 4.3, "ionic_permittivity": 11.2, "refractive_index": 2.07, "principal_refractive_indices": [2.016, 2.102, 2.102], "birefringence": 0.086, "reflectance_below_the_gap": 0.122, "electronic_polarisability_Å3_per_formula_unit": 17.4, "static_permittivity_tensor": [[16.8, 0, 0], [0, 16.8, 0], [0, 0, 13.1]], "electronic_permittivity_tensor": [[4.42, 0, 0], [0, 4.42, 0], [0, 0, 4.06]], "born_charges_e": [{"site": "Y1", "mean": 4.14, "tensor": [[4.54, -0.27, 0], [0.27, 4.54, 0], [0, 0, 3.34]]}, {"site": "Y2", "mean": 4.21, "tensor": [[4.01, 0.43, 0], [-0.43, 4.01, 0], [0, 0, 4.6]]}, {"site": "Mo", "mean": 5.6, "tensor": [[6.16, -0.12, 0], [0.12, 6.16, 0], [0, 0, 4.48]]}, {"site": "Si", "mean": 3.5, "tensor": [[3.4, -0.03, 0], [0.03, 3.4, 0], [0, 0, 3.71]]}, {"site": "O1", "mean": -2.18, "tensor": [[-1.83, -1.05, 0.28], [-1.01, -2.92, 1.02], [0.17, 0.83, -1.79]]}, {"site": "O2", "mean": -2.18, "tensor": [[-2.12, -0.36, -0.27], [-0.4, -2.18, -0.23], [-0.14, -0.4, -2.24]]}], "infrared_active_frequencies_cm-1": [92, 136, 180, 209, 216, 239, 275, 338, 342, 397, 429, 494, 498, 523, 778, 779, 823, 838], "permittivity_that_each_adds": [0.32, 2.1, 1.89, 1.45, 1.63, 0.33, 1.21, 0.1, 0.08, 0.01, 0.37, 0.03, 0.06, 0.22, 0.91, 0.35, 0.18, 0.0], "other_optical_frequencies_cm-1": [251, 309, 366, 525, 794, 896], "highest_polar_longitudinal_frequency_cm-1": 943}, "structure": {"cell": {"a": 5.032, "c": 11.001}, "sites": [["Y", "2a", 0, 0, 0], ["Y", "2c", 0, 0.5, 0.25], ["Mo", "2b", 0, 0, 0.5], ["Si", "2d", 0, 0.5, 0.75], ["O", "8g", 0.1493, 0.2674, 0.4195], ["O", "8g", 0.1564, 0.7283, 0.8323]], "relaxed_in": "r²SCAN", "starting_structure": "a guess, made by putting other elements into another crystal's structure, and relaxing or resizing it with learned potentials"}, "ground_state": {"method": "r²SCAN", "program": "dft", "energy_above_hull_meV_per_atom": 0, "magnetic_order": "none"}, "notes_on_the_results": {"notes": ["Of the 11.2 that the ions add to the mean permittivity, 2.10 comes from the vibration at 136 cm⁻¹ (kinetic energy 44% O, 36% Y and 17% Mo), 1.89 from that at 180 cm⁻¹ (53% Y and 44% O) and 1.63 from that at 216 cm⁻¹ (46% Y and 44% O). The lowest vibration that adds 0.1 or more is at 92 cm⁻¹ (50% Mo, 26% Y and 22% O), and adds 0.32. The polar vibrations' mean frequency, weighted by what each adds and taken over inverse squares, is 191 cm⁻¹.", "The lowest optical vibration's kinetic energy is 50% Mo, 26% Y and 22% O, and the highest one's 100% O.", "In this method a strain lowers the structure's energy, so it is mechanically unstable, and these values are for it undistorted."]}, "run_times": {"this_property": ["r²SCAN DFPT Γ-point phonons, permittivity and Born charges with their ground state (12 atoms, 128 k-points, further k-points of its own for the field's response): 22 s on 16 vCPUs (AMD EPYC)."]}}